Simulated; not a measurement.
{"material": "amorphous Si₇₂Ba₂₈ oxynitride with 40% N", "nominal_atomic_percent": {"Ba": 11.51, "N": 23.56, "O": 35.34, "Si": 29.59}, "how_its_cells_were_made": "The learned potential PET-MAD-S 1.6 cooled 6 melts of about 102 atoms (starting temperature 3900 to 4400 K) at 86 to 97 K/ps, with its pressure corrected to DFT's, to 45% of their starting temperature, and then to 300 K in a few ps. VASP, in r²SCAN+rVV10 without spin, then relaxed each glass's atoms and volume at 0 K. Springs kept the hot anions from pairing. So fast a quench leaves more disorder than a real glass has, and the composition may really crystallise or unmix.", "cell": "Number 4 of 6. One cell's values scatter about the glass's.", "atoms_in_the_cell": {"Ba": 12, "N": 24, "O": 36, "Si": 30}, "structure": {"method": "A learned potential's quench, last relaxed in r²SCAN+rVV10 by our DFT code.", "cubic_cell_side_angstrom": 11.424, "positions_angstrom": {"Ba": [[5.15, 1.81, 1.33], [4.14, 7.96, 6.12], [9.41, 3.13, 4.67], [4.1, 3.32, 8.64], [9.62, 10.61, 10.3], [7.33, 8.35, 3.47], [2.37, 11.01, 4.39], [1.25, 5.56, 5.51], [8.63, 6.95, 10.02], [9.78, 10.8, 6.33], [2.55, 10.42, 10.98], [5.0, 3.49, 4.84]], "N": [[6.04, 5.39, 2.91], [2.87, 5.21, 10.81], [1.71, 10.5, 7.12], [6.99, 9.19, 10.32], [6.41, 7.52, 8.2], [9.03, 8.27, 7.0], [5.72, 9.24, 1.32], [8.25, 5.51, 7.3], [3.41, 0.65, 8.98], [4.73, 7.56, 10.53], [0.56, 8.94, 9.25], [4.64, 9.64, 8.69], [4.12, 6.9, 1.42], [2.21, 2.71, 0.84], [0.89, 3.4, 9.83], [1.0, 3.37, 3.4], [7.05, 7.13, 5.82], [7.82, 2.72, 7.39], [7.45, 0.03, 0.84], [2.36, 1.71, 6.55], [6.08, 0.64, 8.22], [9.1, 9.43, 1.61], [10.9, 7.66, 2.85], [9.77, 6.11, 4.95]], "O": [[8.2, 11.18, 3.58], [5.36, 5.11, 7.0], [8.69, 0.28, 8.36], [10.81, 8.03, 0.04], [7.61, 4.21, 0.72], [2.18, 5.12, 8.16], [6.61, 0.66, 5.53], [4.54, 9.01, 3.84], [8.5, 6.26, 2.41], [6.82, 6.73, 0.67], [2.05, 7.77, 11.16], [6.64, 9.81, 6.51], [11.35, 1.49, 8.11], [5.25, 11.25, 10.83], [1.26, 5.21, 1.43], [0.35, 0.92, 11.37], [5.49, 3.39, 10.79], [6.92, 2.15, 3.48], [9.94, 0.6, 1.87], [4.25, 11.22, 6.39], [11.21, 1.26, 5.42], [0.22, 3.49, 6.9], [0.39, 6.17, 9.9], [7.68, 2.11, 10.08], [3.44, 10.65, 1.94], [0.27, 10.06, 1.36], [3.37, 1.88, 3.36], [3.67, 5.89, 4.16], [3.78, 4.39, 1.98], [5.62, 11.23, 3.21], [7.54, 4.6, 9.54], [11.05, 3.24, 0.9], [1.6, 7.81, 6.83], [9.9, 3.89, 8.82], [10.38, 4.87, 2.8], [1.12, 0.85, 2.46]], "Si": [[5.85, 11.26, 6.72], [2.6, 4.4, 0.89], [7.06, 3.53, 10.7], [6.5, 10.3, 0.1], [5.66, 8.53, 9.41], [9.95, 6.38, 3.28], [1.33, 9.05, 7.77], [4.87, 11.24, 9.19], [0.71, 1.87, 6.58], [0.75, 2.56, 11.35], [2.85, 0.33, 7.42], [2.0, 2.28, 2.65], [8.63, 10.99, 1.92], [5.47, 7.68, 0.66], [6.83, 0.63, 3.92], [4.4, 5.77, 2.72], [0.6, 7.72, 10.39], [7.2, 5.49, 1.73], [8.38, 4.06, 8.17], [0.03, 0.25, 1.47], [10.6, 8.71, 1.61], [0.23, 4.16, 2.16], [8.82, 6.73, 6.16], [1.57, 5.04, 9.62], [7.34, 8.41, 6.99], [6.59, 6.09, 7.16], [7.6, 1.46, 8.5], [4.73, 9.96, 2.56], [3.39, 6.81, 11.27], [11.25, 3.08, 8.49]]}}, "density": {"method": "The volume that VASP's r²SCAN+rVV10 gave after the learned potential's quench.", "known_error": "It was 4% from the measured density (root mean square) in 45 oxide glasses and dense films.", "g_per_cm3": 3.79}, "thermal_conductivity": {"method": "Calculated by the harmonic theory of Allen and Feldman, in r²SCAN+rVV10 without spin, by our plane-wave PAW DFT code. That relaxed the cell's atoms again at its volume, to 0.003 eV/Å, and found its force constants by perturbation theory, at 500 eV and Γ. They were interpolated to 4×4×4 wavevectors, with the long-ranged forces of the Born charges. A mode's diffusivity sums its couplings to the others by the heat flux, and we gave that sum's delta function a Gaussian's standard deviation of 1.4 meV, which is four spacings of the lower half of the modes. The modes have Bose–Einstein statistics, and the structure is frozen at every temperature. Anharmonicity, the long free paths of sound waves, any electrons' heat and a film's interfaces are left out.", "known_error": "It usually reads low, and it failed its check on films. For about 55 bulk oxide glasses at room temperature, it gave a median 0.8 of the measured value, and 0.65 to 1.1 for eight in ten. About a quarter of those were measured as diffusivities, which we multiplied by our own heat capacities. For 19 oxide and nitride films the median was 0.8 too, but that range was 0.5 to 1.6, and it predicted the changes between one laboratory's films no better than assuming none. In–Zn and In–Ga–Zn oxides read 0.45 to 0.75, and no oxide of Hf or Zr could be checked. Other temperatures are nearly unchecked, and the cold values can be much lower still, as Si₃N₄'s was at 100 K.", "at_300_k_w_per_m_k": 0.671, "along_x_y_and_z_at_300_k_w_per_m_k": [0.667, 0.727, 0.621], "by_temperature_w_per_m_k": {"100 K": 0.337, "150 K": 0.462, "200 K": 0.554, "250 K": 0.621, "300 K": 0.671, "400 K": 0.741, "500 K": 0.784, "600 K": 0.811}}, "dielectric_response": {"method": "Perturbation theory in r²SCAN+rVV10 by our DFT code, on a shifted 2×2×2 mesh, with the ions' part from the harmonic modes at Γ. One soft mode can dominate that part in a cell.", "known_error": "These weren't themselves checked against measurements. In 356 oxide cells both constants were a median 2% above those of a method in VASP, whose static constant erred by about 25% against measured oxides. That one was 1.6 to 1.8 times too high for five of nine films with much La or Zr, and only 0.4 to 0.6 of the four highest measured constants, those of Nb₂O₅, SrTa₂O₆, LaLuO₃ and a bismuth borate.", "electronic_dielectric_constant": 3.21, "static_dielectric_constant": 13.3, "mean_born_charges_e": {"Ba": 2.71, "N": -2.23, "O": -1.93, "Si": 3.02}}, "run_times": ["r²SCAN+rVV10 relaxation, perturbation theory with a field and Allen–Feldman sums in our DFT code (102 atoms): 470 s on 16 vCPUs (AMD EPYC)."]}